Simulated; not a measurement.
{"formula": "YNi2Al", "space_group": "Pmma", "property": "electric field gradients and quadrupole couplings", "method": {"name": "r²SCAN", "program": "our DFT code", "known_error": "In our tests on 74 crystals, 83 quadrupole couplings of various elements lay typically 10% from the measured ones, and within 25% four times in five, though small ones can be far off."}, "notes": ["The gradients are for atoms at rest. Vzz is the tensor's principal value of largest size. A coupling is the size of eQVzz/h, for the isotope's tabulated quadrupole moment Q (Stone, IAEA, INDC(NDS)-0833, 2021). A site's number counts its element's sites in the structure's order."], "caution": "Some of these results are doubtful; see the notes after them.", "structure": {"cell": {"a": 5.013, "b": 3.968, "c": 6.535}, "sites": [["Y", "2e", 0.25, 0, 0.2901], ["Ni", "2b", 0, 0.5, 0], ["Ni", "2e", 0.25, 0, 0.8722], ["Al", "2f", 0.25, 0.5, 0.6678]], "relaxed_in": "r²SCAN", "starting_structure": "a calculated one from the Alexandria database"}, "values": {"sites": {"Y": {"Vzz_1e21_V_per_m2": 3.22, "asymmetry": 0.7}, "Ni1": {"Vzz_1e21_V_per_m2": 2.19, "asymmetry": 0.65, "isotope": "61Ni", "quadrupole_coupling_size_MHz": 8.59, "highest_NQR_line_MHz": 4.59}, "Ni2": {"Vzz_1e21_V_per_m2": -2.46, "asymmetry": 0.38, "isotope": "61Ni", "quadrupole_coupling_size_MHz": 9.62, "highest_NQR_line_MHz": 4.92}, "Al": {"Vzz_1e21_V_per_m2": 1.76, "asymmetry": 0.5, "Vzz_axis": "along a", "isotope": "27Al", "quadrupole_coupling_size_MHz": 6.26, "highest_NQR_line_MHz": 1.8}}}, "ground_state": {"method": "r²SCAN", "program": "our DFT code", "energy_above_hull_meV_per_atom": 43, "magnetic_order": "none"}, "notes_on_the_results": {"notes": ["By Löwdin's projections, Al's p orbital along the axis of Vzz holds 0.80 electrons, and the two across it 0.85 each on average. These counts move charge from anions to cations, so they compare only between sites with like neighbours, and to about 0.03 electron. In our tests an imbalance of under 0.2 electron followed the gradient poorly.", "The gradient at Ni1 and Ni2 is less sure than the known error says. In our repeats of gradients over 0.3 × 10²¹ V/m² that passed our other checks, our DFT code's and VASP's sizes differed by over a quarter at 17 of 48 sites of Ni and 12 of 44 of Ir, against 4% of all others.", "At Y, Ni1 and Ni2, a coarser mesh of k-points may change the gradient by up to a quarter, or by 0.04 × 10²¹ V/m² where it is small.", "The remaining notes are on the crystal's structure and ground state.", "Another structure of this formula, one built by analogy with a form of YPd₂Al, in space group P6_3/mmc, lies 37 meV per atom below the crystal."]}, "run_times": {"this_property": ["Our DFT code, r²SCAN single point with electric field gradients, 2 runs (8 atoms): 11 s (1,386 k-points) and 24 s (2,970 k-points) on 16 vCPUs (Intel Xeon).", "Our DFT code, r²SCAN single point (8 atoms, 672 k-points): 35 s on 4 vCPUs (Intel Xeon).", "Together these used 12 vCPU-minutes."]}}